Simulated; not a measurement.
{"material": "amorphous Si₆₃Y₃₇ oxide", "nominal_atomic_percent": {"O": 64.48, "Si": 22.38, "Y": 13.14}, "how_its_cells_were_made": "The learned potential PET-MAD-S 1.6 cooled 6 melts of about 101 atoms (starting temperature 3700 to 4200 K) at 80 to 93 K/ps, with its pressure corrected to DFT's, to 45% of their starting temperature, and then to 300 K in a few ps. VASP, in r²SCAN+rVV10 without spin, then relaxed each glass's atoms and volume at 0 K. Springs kept the hot anions from pairing. So fast a quench leaves more disorder than a real glass has, and the composition may really crystallise or unmix.", "cell": "Number 6 of 6. One cell's values scatter about the glass's.", "atoms_in_the_cell": {"O": 67, "Si": 23, "Y": 14}, "structure": {"method": "A learned potential's quench, last relaxed in r²SCAN+rVV10 by our DFT code.", "cubic_cell_side_angstrom": 11.134, "positions_angstrom": {"O": [[4.92, 2.36, 5.1], [2.23, 3.6, 4.44], [10.66, 4.64, 3.99], [1.9, 5.82, 6.69], [4.25, 6.04, 5.44], [2.37, 1.27, 0.88], [8.19, 7.06, 1.09], [5.57, 8.76, 6.11], [8.3, 7.68, 5.85], [10.07, 8.48, 10.19], [6.56, 5.04, 1.58], [0.62, 10.97, 10.89], [4.53, 8.3, 9.2], [4.23, 0.29, 2.4], [3.21, 8.92, 2.42], [2.12, 6.75, 4.19], [4.88, 4.11, 10.86], [3.7, 10.42, 4.75], [0.22, 0.17, 5.58], [4.84, 3.02, 2.11], [9.59, 9.55, 6.75], [9.76, 0.79, 7.45], [10.51, 2.28, 0.34], [10.15, 5.84, 10.15], [4.33, 5.72, 8.81], [8.23, 5.62, 3.47], [9.58, 4.61, 1.46], [6.62, 2.3, 7.28], [0.82, 7.26, 8.74], [6.18, 9.31, 1.12], [7.23, 4.24, 8.77], [2.81, 8.18, 6.5], [3.06, 1.19, 6.98], [10.58, 5.34, 7.52], [4.06, 5.43, 2.13], [8.68, 1.19, 1.77], [10.12, 8.88, 4.26], [0.34, 2.26, 3.58], [8.75, 3.0, 3.47], [7.58, 1.7, 5.01], [9.08, 0.23, 3.92], [6.5, 1.27, 2.87], [6.39, 7.36, 3.07], [10.75, 3.26, 9.09], [6.49, 7.12, 7.84], [4.06, 3.1, 8.72], [10.35, 10.07, 1.88], [6.78, 4.6, 6.03], [11.04, 7.48, 6.22], [2.18, 1.34, 9.41], [3.02, 10.17, 10.33], [0.34, 2.93, 6.51], [6.29, 6.57, 10.38], [1.32, 4.48, 2.09], [1.82, 11.11, 3.33], [7.87, 3.0, 11.03], [9.01, 3.45, 6.95], [5.91, 0.06, 6.12], [0.96, 6.98, 0.29], [0.69, 10.35, 8.06], [7.17, 9.68, 9.55], [5.96, 9.83, 3.81], [8.13, 9.29, 2.62], [8.85, 0.61, 10.42], [5.61, 1.13, 0.33], [4.8, 0.69, 8.95], [2.3, 4.56, 10.21]], "Si": [[2.16, 0.34, 10.75], [3.5, 1.54, 8.45], [5.44, 6.93, 9.09], [0.9, 3.82, 3.5], [10.56, 3.74, 7.57], [3.22, 10.35, 3.12], [8.03, 1.49, 3.29], [9.34, 4.47, 3.02], [6.54, 8.96, 2.62], [5.04, 4.46, 1.31], [7.42, 3.79, 7.24], [6.17, 1.66, 5.81], [5.2, 10.02, 5.22], [5.25, 1.39, 1.87], [9.76, 8.28, 5.7], [11.02, 7.21, 10.22], [0.55, 6.46, 7.29], [10.74, 10.73, 6.95], [7.4, 6.33, 2.25], [3.75, 4.45, 9.62], [9.49, 9.93, 3.21], [8.92, 1.86, 0.34], [2.78, 6.8, 5.66]], "Y": [[9.88, 1.94, 5.39], [5.21, 10.09, 10.47], [6.2, 2.35, 9.66], [10.82, 1.07, 9.38], [2.44, 8.93, 8.45], [0.42, 0.78, 1.83], [7.3, 9.18, 7.53], [4.22, 4.2, 4.24], [2.05, 1.33, 5.14], [0.35, 4.34, 0.06], [2.31, 6.91, 2.1], [8.58, 9.44, 0.18], [6.38, 6.67, 5.67], [8.06, 5.31, 10.68]]}}, "density": {"method": "The volume that VASP's r²SCAN+rVV10 gave after the learned potential's quench.", "known_error": "It was 4% from the measured density (root mean square) in 45 oxide glasses and dense films.", "g_per_cm3": 3.56}, "thermal_conductivity": {"method": "Calculated by the harmonic theory of Allen and Feldman, in r²SCAN+rVV10 without spin, by our plane-wave PAW DFT code. That relaxed the cell's atoms again at its volume, to 0.003 eV/Å, and found its force constants by perturbation theory, at 500 eV and Γ. They were interpolated to 4×4×4 wavevectors, with the long-ranged forces of the Born charges. A mode's diffusivity sums its couplings to the others by the heat flux, and we gave that sum's delta function a Gaussian's standard deviation of 1.3 meV, which is four spacings of the lower half of the modes. The modes have Bose–Einstein statistics, and the structure is frozen at every temperature. Anharmonicity, the long free paths of sound waves, any electrons' heat and a film's interfaces are left out.", "known_error": "It usually reads low, and it failed its check on films. For about 55 bulk oxide glasses at room temperature, it gave a median 0.8 of the measured value, and 0.65 to 1.1 for eight in ten. About a quarter of those were measured as diffusivities, which we multiplied by our own heat capacities. For 19 oxide and nitride films the median was 0.8 too, but that range was 0.5 to 1.6, and it predicted the changes between one laboratory's films no better than assuming none. In–Zn and In–Ga–Zn oxides read 0.45 to 0.75, and no oxide of Hf or Zr could be checked. Other temperatures are nearly unchecked, and the cold values can be much lower still, as Si₃N₄'s was at 100 K.", "cautions": ["Some of these results are doubtful; see the notes after them."], "at_300_k_w_per_m_k": 0.763, "along_x_y_and_z_at_300_k_w_per_m_k": [0.785, 0.765, 0.741], "by_temperature_w_per_m_k": {"100 K": 0.419, "150 K": 0.558, "200 K": 0.651, "250 K": 0.716, "300 K": 0.763, "400 K": 0.828, "500 K": 0.868, "600 K": 0.894}, "notes_on_the_results": {"cautions": ["In this cell, some interpolated modes away from Γ are imaginary, and are left out."]}}, "dielectric_response": {"method": "Perturbation theory in r²SCAN+rVV10 by our DFT code, on a shifted 2×2×2 mesh, with the ions' part from the harmonic modes at Γ. One soft mode can dominate that part in a cell.", "known_error": "These weren't themselves checked against measurements. In 356 oxide cells both constants were a median 2% above those of a method in VASP, whose static constant erred by about 25% against measured oxides. That one was 1.6 to 1.8 times too high for five of nine films with much La or Zr, and only 0.4 to 0.6 of the four highest measured constants, those of Nb₂O₅, SrTa₂O₆, LaLuO₃ and a bismuth borate.", "electronic_dielectric_constant": 2.89, "static_dielectric_constant": 9.24, "mean_born_charges_e": {"O": -1.89, "Si": 3.28, "Y": 3.65}}, "run_times": ["r²SCAN+rVV10 relaxation, perturbation theory with a field and Allen–Feldman sums in our DFT code (104 atoms): 486 s on 16 vCPUs (AMD EPYC)."]}